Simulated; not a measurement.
{"formula": "CsNpWO6", "space_group": "Imma", "property": "relaxed structure and formation energy", "method": {"name": "r²SCAN+U (U = 1 eV on Np and 3 eV on W)", "program": "dft", "known_error": "On 18 oxides and halides of Np and Pu in our tests, each left out of the fit of its elements' energies, it missed measured formation enthalpies by 0.04 eV per atom on average, but, partly against estimated enthalpies, it put some halides 0.05 to 0.27 too low."}, "notes": ["A learned potential took the relaxation's first steps, and DFT finished it. No distortion of lower symmetry was looked for, except any that an order of spins or orbitals brings, so the crystal may be unstable against one.", "The values with spin–orbit coupling rest on a further run, with no atom moved and the spins started along c. All the others leave it out.", "The hull is built from a list of measured and predicted phases of these elements, in the same method. Most of those were relaxed by a learned potential and then loosely by DFT, which in a few left the potential's cell as it was.", "The energies of the metals with a U, and of O₂, F₂ and Cl₂, each have a shift that is fitted to measured formation enthalpies.", "A label such as O1 counts that element's sites, in the structure's order.", "The formation energy is relative to bcc Cs, Np's fitted energy, W's fitted energy and O₂'s fitted energy.", "Our list of phases has no other structure of this formula, so none was compared.", "The moments on neptunium are the spins alone, without the orbital moment, which opposes the spin and is usually as large or larger. The real moments on neptunium, and their order, may be quite different, or they may vanish.", "Neptunium has no stable isotope, so this crystal is radioactive.", "Its gap is called direct or indirect in the zone of the magnetic cell, which is twice as large as the crystal's primitive cell and folds its bands.", "The formation energy isn't corrected for spin–orbit coupling.", "In our tests on NpO₂ and PuO₂, the gap in r²SCAN+U was 0.9 to 1.4 eV too narrow (against the measured gaps in McCleskey et al., J. Appl. Phys. 113, 013515, 2013).", "With spin–orbit coupling a gap in r²SCAN+U is usually too narrow, so it needn't be nearer the real one than the gap without.", "r²SCAN+U can choose the wrong magnetic order, or give one to a crystal that really has none."], "caution": "Some of these results are doubtful; see the notes after them.", "values": {"formation_energy_eV_per_atom": -2.638, "energy_above_hull_meV_per_atom": 42, "band_gap_eV": 1.41, "gap_is_direct": false, "least_direct_gap_eV": 1.47, "density_g_per_cm3": 6.87, "volume_Å3_per_atom": 17.46, "magnetic_order": "antiferromagnetic", "kind_of_order_is_decided_in_this_method": true, "net_moment_μB_per_formula_unit": 0.0, "band_gap_with_spin_orbit_eV": 1.23, "dimensions_of_bonding": 3, "is_polar": false, "nearest_neighbours_Å": {"W–O": 1.91, "Np–O": 2.1, "Cs–O": 3.38}, "neighbours": {"Cs": "12 O at 3.38 to 3.73 Å [6 more O at 4.03 to 4.06 Å]", "Np": "6 O (2 at 2.10 and 4 at 2.15 Å) [NpO₆ octahedron]", "W": "6 O (4 at 1.91 and 2 at 1.92 Å) [WO₆ octahedron]", "O1": "2 W at 1.92 Å (149° apart) and 1 Cs at 3.45 Å", "O2": "2 Np at 2.10 Å (137° apart) and 3 Cs (1 at 3.40 and 2 at 3.73 Å)", "O3": "1 W at 1.91 Å, 1 Np at 2.15 Å and 2 Cs at 3.38 and 3.71 Å"}, "shortest_distances_of_other_pairs_Å": {"W–W": 3.71, "Np–W": 3.82, "Np–Np": 3.91}, "lowest_mixture_of_other_formulas": [{"formula": "Cs6W11O36", "space_group": "R-3c", "share_of_atoms": 0.535, "formation_energy_eV_per_atom": -2.316}, {"formula": "Cs2Np2O7", "space_group": "C2/m", "share_of_atoms": 0.278, "formation_energy_eV_per_atom": -2.774, "structure_is_by_analogy": true}, {"formula": "NpO2", "space_group": "Fm-3m", "share_of_atoms": 0.151, "formation_energy_eV_per_atom": -3.662, "structure_is_from": "the Materials Project"}, {"formula": "Np2O5", "space_group": "C2/c", "share_of_atoms": 0.035, "formation_energy_eV_per_atom": -3.232, "structure_is_from": "the Materials Project"}], "energy_above_that_mixture_meV_per_atom": 42}, "structure": {"cell": {"a": 7.411, "b": 7.822, "c": 10.844}, "sites": [["Cs", "4e", 0, 0.25, 0.6145], ["Np", "4a", 0, 0, 0], ["W", "4c", 0.25, 0.25, 0.25], ["O", "4e", 0, 0.25, 0.2968], ["O", "4e", 0, 0.25, 0.9284], ["O", "16j", 0.2027, 0.0771, 0.1303]], "relaxed_in": "r²SCAN+U (U = 1 eV on Np and 3 eV on W)", "before_relaxation": {"source": "a calculated one from the Alexandria database", "space_group": "Imma", "cell": {"a": 7.52, "b": 7.837, "c": 10.92}, "sites": [["Cs", "4e", 0, 0.25, 0.6188], ["Np", "4a", 0, 0, 0], ["W", "4c", 0.25, 0.25, 0.25], ["O", "4e", 0, 0.25, 0.2995], ["O", "4e", 0, 0.25, 0.9286], ["O", "16j", 0.2005, 0.0738, 0.129]]}}, "notes_on_the_results": {"notes": ["Through its 6 O, Np shares corners with 2 Np (Np–O–Np 137°) and 4 W. Through its 6 O, W shares corners with 4 Np and 2 W (W–O–W 149°). That count leaves out Cs.", "Occupations of the f and d shells' natural orbitals, out of 1 for each spin, with U = 1 eV on Np and 3 eV on W: Np, majority 1.00, 0.98, 0.31, 0.26, 0.17, 0.10, 0.09 and minority 0.18, 0.17, 0.15, 0.08 × 2, 0.05, 0.00; W, 0.40, 0.39, 0.34, 0.33, 0.31 in both spins. These 5f orbitals are found without spin–orbit coupling, which would mix them, so the real states are combinations of them.", "The electrons with a U may settle in several states, and this is the lowest that a search found in this cell.", "Its band edges weren't searched for again with spin–orbit coupling, so its gap with that may be too wide."]}, "run_times": {"relaxation_and_ground_state": ["The learned potential PET-OMat, first guess at the structure, which DFT may not use (18 atoms): 13 s on 4 vCPUs (AMD EPYC).", "r²SCAN+U single point, 7 runs: from 11 s (18 atoms, 72 k-points, light settings) to 2.0 min (36 atoms, 8 k-points, spin-polarised, light settings) on 4 vCPUs, summing to 6.0 min.", "r²SCAN+U single point, 11 runs (spin-polarised): from 13 s (18 atoms, 72 k-points, light settings) to 3.1 min (36 atoms, 64 k-points) on 16 vCPUs (Intel Xeon), summing to 11 min.", "r²SCAN+U search for the lowest filling of the orbitals, 2 runs (spin-polarised, light settings): 65 s (18 atoms, 2×2×2 k-mesh) and 2.0 min (36 atoms, 4 k-points) on 4 vCPUs (Intel Xeon).", "r²SCAN+U relaxation (18 atoms, 72 k-points, spin-polarised, 6 steps): 95 s on 16 vCPUs (Intel Xeon).", "r²SCAN+U single point with band energies, 5 runs (36 atoms, spin-polarised): from 37 s (12 k-points, bands at 15 k-points) to 1.9 min (64 k-points, bands at 55 k-points) on 16 vCPUs (Intel Xeon), summing to 5.8 min.", "r²SCAN+U+SOC single point with band energies (36 atoms, 12 k-points, bands at 15 k-points): 16 min on 16 vCPUs (Intel Xeon).", "Together these used 9.8 vCPU-hours."]}}